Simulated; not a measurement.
{"formula": "Sr2MgPt4Si3", "space_group": "P-4m2", "property": "optical response and colour of a metal", "method": {"name": "r²SCAN", "program": "dft", "known_error": "In our tests on 21 metals, its reflectance near 633 nm missed the measured one by 4 percentage points in the median, but by 19 to 28 in copper, TiN and AuAl₂, and in an earlier test by 38 in VN."}, "notes": ["The spectrum is that of independent particles, without local fields or spin–orbit coupling. The free electrons' damping isn't calculated, but taken as 0.1 eV. The transitions between bands are smeared by 0.1 eV, and their lifetimes, which would smooth peaks and dips, are left out.", "A reflectance is a flat surface's at normal incidence, and the colour is that of its mirror reflection in daylight. They and ε are means over polarisations. The film is free-standing and has that mean ε, and the sunlight is AM1.5G. The sphere is far smaller than the wavelength, and a value for a range is a mean over photon energy.", "The lowest plasmon is taken as the first energy at which ε₁ rises through zero with an ε₂ under 2, or under 5 if that zero is sharp. The strongest peak of energy loss can lie far higher. Over 8 eV ε₁ often grazes zero, so the plasmon can be many eV wide, and another zero could have counted. Its energy hasn't been tested against measurement."], "values": {"unscreened_plasma_energy_of_free_electrons_eV": 4.33, "least_unscreened_plasma_energy_over_polarisations_eV": 3.53, "polarisation_of_plasmon_and_onset": "across c", "lowest_plasmon_eV": 14.84, "interband_onset_eV": null, "reflectance_percent": {"450 nm": 50, "550 nm": 51, "633 nm": 58, "650 nm": 59}, "permittivity_at_633_nm": {"ε1": -7.5, "ε2": 11}, "interband_ε2": {"0.5 eV": 84, "0.75 eV": 50, "1 eV": 30, "1.25 eV": 20, "1.5 eV": 16, "2 eV": 10, "3 eV": 7.8, "5 eV": 5.3}, "plasmonic_quality_−ε1/ε2_at_633_nm": 0.66, "colour_CIELAB": {"L*": 78, "a*": 2, "b*": 3, "C*": 4}, "sunlight_absorbed_by_an_opaque_piece_percent": 38, "daylight_through_a_10_nm_film_percent": 41, "width_of_hyperbolic_range_eV": 0.0, "absorption_of_a_small_sphere_in_water_um2_per_um3": {"400 to 700 nm": 27, "700 to 1350 nm": 6.9}, "mean_interband_ε2_from_800_to_2500_nm": 36}, "structure": {"cell": {"a": 4.329, "c": 10.092}, "sites": [["Sr", "2g", 0, 0.5, 0.2525], ["Mg", "1a", 0, 0, 0], ["Pt", "1c", 0.5, 0.5, 0.5], ["Pt", "1d", 0, 0, 0.5], ["Pt", "2g", 0, 0.5, 0.8614], ["Si", "1b", 0.5, 0.5, 0], ["Si", "2g", 0, 0.5, 0.6216]], "relaxed_in": "r²SCAN", "starting_structure": "a calculated one from the Alexandria database"}, "ground_state": {"method": "r²SCAN", "program": "dft", "energy_above_hull_meV_per_atom": 52, "magnetic_order": "none"}, "notes_on_the_results": {"notes": ["The free electrons' plasma energy is 4.33 eV (4.7 across c and 3.5 along c). The plasmon is given for light polarised across c, where the crystal conducts best. That polarisation's ε₁ first rises through zero at 2.14 eV, but with an ε₂ of 9.3 that is too damped to count as a plasmon. The lowest zero that is sharp, or has little loss, is the plasmon at 14.84 eV. By axis, the lowest plasmons are: none under 8 eV (a zero at 2.14 eV is too damped) across c and 3.18 eV along c.", "For light polarised across c, the ε₂ of the transitions between bands is already over 1 at 0.3 eV, the lowest energy that is looked at, so no onset is given. A clear window, in which it stays under 1 just above the plasmon, is looked for only where the plasmon lies under 5 eV.", "At 633 nm, by axis, ε is −2.4 + 10i across c and −18 + 14i along c. Depending on the polarisation, it reflects 48% across c and 77% along c, a contrast of 29 points.", "Between 0.5 and 5 eV, a small sphere of it in water absorbs with its most prominent peak at 2.97 eV, where its cross-section for each volume is 49 μm² per μm³ and ε is −2.7 + 3.3i for the polarisation that absorbs most. By 5 eV that cross-section has risen further, to 60. The sphere's plasmon needs ε₁ near −3.5 and a small ε₂.", "From 6.29 eV to 7.50 eV, ε₁ is negative for one polarisation and positive for another, and that is the widest of several such stretches. But to count as hyperbolic it has to be larger in size than ε₂ in both, and no such range is 0.05 eV wide. Within that stretch it comes nearest at 6.67 eV, where ε is 1.0 + 5.5i across c and −0.97 + 5.3i along c."]}, "run_times": {"this_property": ["r²SCAN single point with independent-particle optics (10 atoms, 294 k-points, 147-point k-mesh for the optics, 147 bands, k·p interpolation between the k-points): 95 s on 4 vCPUs (AMD EPYC)."]}}